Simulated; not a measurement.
{"formula": "CaZn2In", "space_group": "Pmma", "property": "surface energy and work function", "of": {"face": "(0 0 1)", "termination": "In, with Ca at 0.34 Å beneath it as cut"}, "method": {"name": "r²SCAN on a slab", "program": "dft", "known_error": "In our r²SCAN tests, work functions were 0.2 eV too low on average and up to 0.7 (37 faces of 16 crystals), and five elements' mean surface energies within 21% of measurement; compounds' are untested."}, "notes": ["The surface stress is rough: in our test on one face of a metal, it went from 0.8 to 1.9 N/m with the mesh and the thickness.", "The cut breaks 18.0 Ca–In (3.30 Å), 9.0 Ca–Ca (3.87 Å) and 9.0 In–In (3.40 Å) bonds per nm², for the two new faces together.", "The slab is bare and stoichiometric. A learned potential (PET-OMat) chose its cut and starting positions, from which r²SCAN relaxed it. A reconstruction may have been missed, and no other thickness was tried."], "values": {"surface_energy_J_per_m2": 0.63, "work_function_eV": 3.68, "tensile_surface_stress_averaged_over_directions_N_per_m": 0.8, "outer_atoms_move_out_from_slab_middle_A": {"In": 0.01}}, "structure": {"cell": {"a": 5.214, "b": 4.267, "c": 7.499}, "sites": [["Ca", "2e", 0.25, 0, 0.3093], ["Zn", "2b", 0, 0.5, 0], ["Zn", "2e", 0.25, 0, 0.9052], ["In", "2f", 0.25, 0.5, 0.6456]], "relaxed_in": "r²SCAN", "starting_structure": "a calculated one, made by putting other elements into a structure from the Materials Project or the Crystallography Open Database and relaxing it with the learned potential PET-OMat", "slab": {"atoms": 16, "thickness_A": 15.0, "surface_cell": {"a": 4.27, "b": 5.21, "gamma": 90.0}}}, "ground_state": {"method": "r²SCAN", "program": "dft", "energy_above_hull_meV_per_atom": 33, "magnetic_order": "none"}, "run_times": {"this_property": ["The learned potential PET-OMat, first guess at the structure, which DFT may not use (8 atoms): 14 s on 4 vCPUs (AMD EPYC).", "The learned potential PET-OMat, screening and relaxations of candidate slabs, 3 runs (at most 112 atoms): from 37 s (1 face) to 3.2 min (13 faces) on 16 vCPUs (AMD EPYC), summing to 4.5 min.", "r²SCAN relaxation in a fixed cell, 6 runs (cell with vacuum): from 16 s (16 atoms, 63 k-points, 4 steps) to 3.1 min (48 atoms, 20 k-points, 5 steps) on 16 vCPUs, summing to 7.5 min.", "r²SCAN single point, 11 runs: from 6 s (8 atoms, 1,352 k-points) to 2.1 min (48 atoms, 42 k-points, cell with vacuum) on 16 vCPUs, summing to 8.2 min.", "Together these used 5.4 vCPU-hours.", "These runs were for 6 cuts of its faces together."]}}